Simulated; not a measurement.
{"formula": "InP", "space_group": "F-43m", "property": "a dopant's or impurity's charge states, levels and formation energy", "of": {"defect": "Hf on In's site"}, "series": ["Guests on In's site in InP (F-43m)", "Hf on In's site in different crystals"], "results": {"r²SCAN+rVV10": {"method": {"name": "r²SCAN+rVV10 supercell at one k-point, searched from several starting structures in PBEsol, corrected for its size, and set against HSE06's band edges, with the energies of the states that are stable or nearly so from a larger supercell of 128 atoms at four k-points", "program": "VASP 6.6.1 for the supercells and the alignment of the band edges, and our DFT code for the host's permittivities, gap in HSE06 and competing phases, with our own scripts for the search, the relaxations and the size correction", "known_error": "As it's run here, against 33 measured levels of 4d and 5d metals on a site (21 in Si or Ge), this method was 0.18 eV off on average, or 14% of the gap (35% at worst), and mostly too high, where guessing mid-gap is 26% off. Any that it didn't find in the gap (5) count as at its edge. That passed our mark. As it's run here, 16 levels of single donors were 0.12 eV from measured ones on average, or 39% of their mean depth. It gave no value for 4 more, which may be the harder ones. The tests of the method as it's run here weren't blind: the calculation, and our rules for which values count, were refined after results on those cases had been seen, though nothing was fitted to them. With earlier builds and no larger supercell, a blind test missed our pass mark on 20 donors, whose depths were 0.15 eV from measured ones on average (75% of the mean depth). Formation energies were checked only for 8 interstitial 3d metals in Si, and were 0.43 eV (16%) from measured ones on average, and mostly too low.", "formation_energies": "They are VASP's, all raised by 0.01 eV, which is our DFT code's difference from it on single points at a charge of +1, each with its own elements. That is because VASP's PAW files here are lighter."}, "values": {"host_band_gap_in_HSE06_eV": 1.42, "stable_charges": [1, 0], "transition_levels": [{"charges": "+1/0", "rests_on": "a hydrogen-like model with r²SCAN's band mass", "above_valence_band_eV": 1.41, "below_conduction_band_eV": 0.01, "kind": "shallow donor"}], "formation_energy_with_fermi_level_at_valence_band_top_eV": {"+1": 0.89, "0": 2.3}, "formation_energy_with_fermi_level_in_mid_gap_eV": 1.6, "growth_for_these_energies": {"favours_the_defect": "most", "chemical_potentials_from_elements_at_0_K_eV": {"Hf": -2.2, "In": 0.0}, "in_equilibrium_with": ["solid HfP from the Materials Project"]}}, "bader_charges": {"method": "Bader's partition of r²SCAN+rVV10's density in our DFT code, on VASP's structures and spins, in units of e. They are usually much smaller than formal charges.", "by_the_cell's_charge": {"+1": {"guest": 1.94, "atom_that_it_replaces": 0.97, "nearest_neighbours": [{"element": "P", "count": 4, "mean_charge": -1.16, "in_the_perfect_crystal": -0.97}]}}}, "second_code": {"method": "Our DFT code repeated the stable states in r²SCAN+rVV10 as single points on VASP's structures and spins, with its own PAW files and its own energies of the elements. It then searched each for a lower electronic state, with the spin free and the atoms held. The structures, the band edges, any change in a larger supercell and any hydrogen-like estimate are taken from the first calculation, so those aren't checked.", "formation_energy_from_the_elements_in_mid_gap": {"VASP_eV": -0.62, "dft_eV": -0.6, "difference_as_percent": 2.6}, "search_by_charge": {"+1": "It found no state more than 0.05 eV lower."}}}, "HSE06": {"method": {"name": "HSE06 supercell at one k-point, with the atoms relaxed from where r²SCAN+rVV10 left them after a search in PBEsol, and corrected for its size, with r²SCAN+rVV10's changes of energy in a larger supercell of 128 atoms at four k-points", "program": "Our DFT code, after the semilocal runs in VASP 6.6.1, with our own scripts for the search, the relaxations and the size correction", "known_error": "As it's run here, against 33 measured levels of 4d and 5d metals on a site (21 in Si or Ge), this method was 0.12 eV off on average, or 10% of the gap (32% at worst), and mostly too high, where guessing mid-gap is 26% off. Any that it didn't find in the gap (6) count as at its edge. That passed our mark. As it's run here, 19 levels of single donors were 0.10 eV from measured ones on average, or 32% of their mean depth. It gave no value for 1 more, which may be the harder ones. The tests of the method as it's run here weren't blind: the calculation, and our rules for which values count, were refined after results on those cases had been seen, though nothing was fitted to them. With an earlier build of VASP, no larger supercell and the atoms held, a blind test missed our pass mark on 20 donors, whose depths were 0.13 eV from measured ones on average (59% of the mean depth)."}, "values": {"host_band_gap_eV": 1.42, "stable_charges": [1, 0], "transition_levels": [{"charges": "+1/0", "rests_on": "a hydrogen-like model with r²SCAN's band mass", "above_valence_band_eV": 1.42, "below_conduction_band_eV": 0.0, "kind": "shallow donor"}]}}, "DD-RSH-CAM": {"method": {"name": "DD-RSH-CAM supercell at one k-point, with the atoms relaxed from where r²SCAN+rVV10 left them after a search in PBEsol, and corrected for its size, with r²SCAN+rVV10's changes of energy in a larger supercell of 128 atoms at four k-points", "program": "Our DFT code, after the semilocal runs in VASP 6.6.1, with our own scripts for the search, the relaxations and the size correction", "known_error": "As it's run here, against 31 measured levels of 4d and 5d metals on a site (21 in Si or Ge), this method was 0.17 eV off on average, or 13% of the gap (32% at worst), and mostly too high, where guessing mid-gap is 25% off. Any that it didn't find in the gap (6) count as at its edge. That passed our mark. It gave no value for 2 more. As it's run here, 20 levels of single donors were 0.15 eV from measured ones on average, or 50% of their mean depth, and mostly too deep. The tests of the method as it's run here weren't blind: the calculation, and our rules for which values count, were refined after results on those cases had been seen, though nothing was fitted to them. With an earlier build of VASP, no larger supercell and the atoms held, a blind test missed our pass mark on 17 donors, whose depths were 0.19 eV from measured ones on average (79% of the mean depth)."}, "values": {"host_band_gap_eV": 1.45, "stable_charges": [1, 0], "transition_levels": [{"charges": "+1/0", "rests_on": "a hydrogen-like model with r²SCAN's band mass", "above_valence_band_eV": 1.45, "below_conduction_band_eV": 0.0, "kind": "shallow donor"}]}}}, "agreement": "The functionals r²SCAN+rVV10, HSE06 and DD-RSH-CAM agree that this defect can turn positive (a donor level), and that it is stable at a charge of +1 and 0. A level counts here however deep it is, and needn't dope the crystal. The one level that can be compared is (+1/0): r²SCAN+rVV10, HSE06 and DD-RSH-CAM make it shallow by the same hydrogen-like model, and differ by 1% of the gap. These results aren't independent: the hybrids start from r²SCAN+rVV10's structures and spins, or from each other's, and try no other charge, and r²SCAN+rVV10 takes HSE06's band edges.", "formation_energy_from_the_elements_in_mid_gap": {"about": "The guest comes from its element at 0 K, and any atom that it replaces returns to its own, so no compound limits their chemical potentials. The Fermi level is in the middle of HSE06's gap, and each method has its own lowest charge there. The elements have r²SCAN's structures and magnetic orders in each method, but for weak moments and moves worth under 0.05 eV, and any change that r²SCAN found in a larger supercell is added in each. Unless it's noted otherwise, the r²SCAN and rev-vdW-DF2 values are VASP's, shifted by our DFT code's difference from it on single points in r²SCAN. The HSE06 value comes from the same code and supercells as its levels, with no dispersion forces. The rev-vdW-DF2 value comes from single points in VASP on r²SCAN's structures and spins, at each charge within 0.5 eV of the lowest in r²SCAN. HSE06's and rev-vdW-DF2's formation energies haven't been checked against measurements. HSE06's value rests on elemental Hf, and a hybrid is poorly suited to a metal with partly filled d bands.", "r²SCAN+rVV10": {"program": "VASP, shifted towards our DFT code", "charge": 1, "energy_eV": -0.6}, "HSE06": {"program": "our DFT code", "charge": 1, "energy_eV": -0.62, "by_charge_with_fermi_level_at_valence_band_top_eV": {"+1": -1.33}}, "rev-vdW-DF2": {"program": "VASP, shifted towards our DFT code", "charge": 1, "energy_eV": -0.55}, "agreement": {"on_the_sign": "they agree", "spread_eV": 0.07, "spread_as_percent_of_the_mean_size": 12}}, "explaining_quantities": {"about": "These are for the first supercell, and the charges that came out stable, except those whose energy is only an estimate. Each functional relaxes from the last one's structure, and stops once it's predicted to gain under 8 meV more (16 in r²SCAN, after its first step), so distances may be a few hundredths of an Å off its own minimum, or still the last one's. One k-point can split bonds that should be equal, by as much as 6% for a soft centre in a narrow gap, and so a splitting of that size doesn't show a real distortion. A guest's move off its site may be false too. Orbitals are Kohn–Sham ones at the supercell's one k-point, which misses the band edges, and count from that functional's own valence-band top with no correction for the cell's charge, so they aren't transition levels. The nearest atoms needn't all be bonded.", "host_band_edges_on_r²SCAN+rVV10's_structure_with_the_mean_potentials_aligned": {"r²SCAN+rVV10": {"valence_band_top_eV": 0.0, "conduction_band_bottom_eV": 1.06}, "HSE06": {"valence_band_top_eV": -0.24, "conduction_band_bottom_eV": 1.18}}, "host_static_permittivity_in_r²SCAN_principal_values": [12.5, 12.5, 12.5], "r²SCAN+rVV10": {"moments_and_shares": "within VASP's atomic spheres", "nearest_atoms_of_the_replaced_atom_Å": {"P": [2.54, 2.55, 2.55, 2.55]}, "by_charge": {"+1": {"nearest_atoms_Å": {"P": [2.52, 2.52, 2.52, 2.52]}, "guest_off_its_site_Å": 0.07, "largest_move_of_a_host_atom_Å": 0.08, "the_cell's_moment_μB": 0, "highest_filled_orbital": {"eV": -0.21, "percent_on_the_guest": 2}, "lowest_empty_orbital": {"eV": 1.53, "percent_on_the_guest": 63}}}}, "HSE06": {"moments_and_shares": "Hirshfeld's and Voronoi's, in our DFT code", "nearest_atoms_of_the_replaced_atom_Å": {"P": [2.54, 2.55, 2.55, 2.55]}, "by_charge": {"+1": {"no_atom_moved_in_this_functional": true, "nearest_atoms_Å": {"P": [2.52, 2.52, 2.52, 2.52]}, "guest_off_its_site_Å": 0.07, "largest_move_of_a_host_atom_Å": 0.08, "the_cell's_moment_μB": 0, "highest_filled_orbital": {"eV": -0.26, "percent_on_the_guest": 1}, "lowest_empty_orbital": {"eV": 2.02, "percent_on_the_guest": 41}}}}, "DD-RSH-CAM": {"moments_and_shares": "Hirshfeld's and Voronoi's, in our DFT code", "nearest_atoms_of_the_replaced_atom_Å": {"P": [2.54, 2.55, 2.55, 2.55]}, "by_charge": {"+1": {"no_atom_moved_in_this_functional": true, "nearest_atoms_Å": {"P": [2.52, 2.52, 2.52, 2.52]}, "guest_off_its_site_Å": 0.07, "largest_move_of_a_host_atom_Å": 0.08, "the_cell's_moment_μB": 0, "highest_filled_orbital": {"eV": -0.25, "percent_on_the_guest": 1}, "lowest_empty_orbital": {"eV": 2.12, "percent_on_the_guest": 40}}}}}, "structure": {"host": {"relaxed_in": "r²SCAN+rVV10", "relaxed_by": "our DFT code", "cell": {"a": 5.886}, "sites": [["In", "4a", 0, 0, 0], ["P", "4c", 0.25, 0.25, 0.25]], "starting_structure": "a measured one from the Crystallography Open Database"}, "defect_in_r²SCAN+rVV10": {"supercell_vectors_Å": [[-8.829, 0.0, 8.829], [0.0, 8.829, 8.829], [-8.829, 8.829, 0.0]], "the_16_nearest_atoms_from_the_guest_by_charge_Å": {"+1": [["P", 1.42, 1.52, 1.42], ["P", 1.47, -1.4, -1.49], ["P", -1.43, 1.5, -1.43], ["P", -1.49, -1.4, 1.47], ["In", 2.96, -2.9, 0.01], ["In", 0.01, -2.9, 2.96], ["In", -0.03, -2.89, -2.98], ["In", -2.98, -2.9, -0.03], ["In", 2.95, 0.06, 2.95], ["In", -2.96, 0.06, -2.96], ["In", -2.97, 0.1, 2.96], ["In", 2.96, 0.1, -2.98], ["In", -0.04, 3.03, 2.94], ["In", 2.94, 3.03, -0.04], ["In", 0.02, 3.02, -2.96], ["In", -2.96, 3.02, 0.02]]}}}, "notes": {"on all the methods": ["Charges from +1 to −3 were calculated, in a supercell of 54 atoms whose images lie 12.5 Å apart. There, at one mean-value k-point, away from Γ, VASP relaxed 31 defect structures with PBEsol, and then, with r²SCAN+rVV10, the best at each charge that the defect held. A relaxation stops, often at its first step in the second functional, once it is predicted to gain under 4 meV more in the first or 8 meV in the second (16 after its first step), and that gain is counted. One that runs out of steps may have up to 50 meV left. The size correction (after Kumagai and Oba) uses a static permittivity of 12.5. Of the structures in PBEsol, 8 began from random distortions, at charges of +1 and 0. Where PBEsol left other forms near the best there, the lowest few were relaxed in r²SCAN+rVV10 too. Last, one in PBEsol began from the best structure of a nearby charge. That stage found no clearly lower state that is counted.", "At a charge of +1, it has 4 P at 2.52 Å, where In had 4 P at 2.55 Å.", "Only the nearest neighbours are listed, so longer bonds may be left out.", "Every value leaves out spin–orbit coupling, which in r²SCAN+rVV10 narrows the host's gap by 0.03 eV (3%). It is strong in the 5d shell of Hf, so any level or spin that involves that shell is less sure.", "The host was relaxed with its symmetry kept. On a coarser k-mesh that both codes took, VASP's gap with the supercell's PAW files differs from our DFT code's in HSE06 by −0.004 eV (−0.2%), and in DD-RSH-CAM by −0.016 eV (−1.1%).", "DD-RSH-CAM's share of exact exchange comes from the electronic permittivity in r²SCAN, and wasn't made self-consistent. Fitted to the screening in the random-phase approximation on r²SCAN's bands, its inverse range is 1.20 Å⁻¹.", "The search can still miss a lower structure. In 91 settled defects of a random sample, twelve further random starting structures at each charge that they held lowered the least energy at some Fermi level by over 0.1 eV in 11, in r²SCAN's first supercell. The median of those falls was 0.4 eV (17% of the gap), and the largest 1.9 eV. Counting unstable charges too, 27 of 424 states fell by over 0.1 eV. This record's values include no such further random structures.", "To scale any error here, 0.1 eV is 7.1% of this crystal's gap in HSE06. The tests and other runs of ours that the methods' notes cite mostly used earlier builds of the programs."], "on r²SCAN+rVV10": ["Aligned by the mean electrostatic potential, HSE06's valence-band top lies 0.24 eV below r²SCAN+rVV10's, and its conduction-band bottom 0.12 eV above r²SCAN+rVV10's, whose gap is 1.06 eV with the supercell's settings. Unless it is said below, a deep level stays put while those edges move, so its depth changes by that edge's shift.", "With r²SCAN+rVV10, VASP also relaxed the states that are stable or nearly so in a larger supercell, of 128 atoms whose images lie 16.6 Å apart, and corrected them likewise. That changed their energies by +0.02 eV at +1 and +0.03 eV at 0. In that cell they and the perfect crystal were last relaxed with four k-points in place of one, which by itself changed their energies by up to 0.01 eV. The results include those changes, while the structures are the first cell's. Any other charge takes the change of the nearest one that was repeated. Counting from the valence-band top, the first cell alone gave (+1/0) shallow, under 0.01 eV from the conduction-band bottom by a hydrogen-like model.", "The level (+1/0) is shallow: no deeper state of its electron was found by a search that began in PBEsol, and a hydrogen-like model with a calculated band mass of 0.097 free-electron masses binds it by under 0.01 eV.", "Where Hf has a partly filled d or f shell, its levels are less sure, since r²SCAN misplaces such a shell.", "With the Fermi level at the valence-band top, the formation energy is 4.55 eV at a charge of −1, 7.15 eV at −2 and 9.95 eV at −3. By these runs those charges are never stable, and in a larger cell the defect may not keep them.", "The chemical potentials rest on energies at 0 K in r²SCAN+rVV10, by our DFT code, of the elements, the host and any competing phases, each relaxed within its symmetry and searched for lower magnetic states in small cells. Those phases were picked from lists of known and predicted crystals by earlier calculations and learned potentials' estimates, so one may have been missed. Unmeasured cells that seem to be only the host with a little of the guest weren't counted.", "The formation energy depends only on the difference between the two chemical potentials, and other pairs may give the same."], "on HSE06": ["Our DFT code then relaxed the perfect cell and five of the defect's structures in HSE06, on the same lattice but without dispersion forces. The perfect cell's atoms hardly moved. The valence-band top is the perfect cell's highest level, moved by HSE06's step from its k-point to the true top, and the gap of 1.4 eV is HSE06's by our DFT code.", "At each structure's end our DFT code searched for a lower electronic state, with the net spin free. The atoms were held in that search, so it can miss a state that is lower only once they have moved. At a charge of −3 the state that counts is that search's, with two unpaired electrons, and lies 0.16 eV below the state with no net spin from which the search began, which is part of its gain on relaxing.", "With r²SCAN+rVV10, VASP also relaxed the states that are stable or nearly so in a larger supercell, of 128 atoms whose images lie 16.6 Å apart, and corrected them likewise. That changed their energies by +0.02 eV at +1 and +0.03 eV at 0. In that cell they and the perfect crystal were last relaxed with four k-points in place of one, which by itself changed their energies by up to 0.01 eV. HSE06 wasn't run in that cell, and its energies at those charges are given the same changes. Any other charge takes the change of the nearest one that was repeated.", "As the Fermi level rises through the gap, the defect's charge goes from +1 to 0. (+1/0) is shallow: no deeper state of its electron was found, and a hydrogen-like model with a calculated band mass of 0.097 free-electron masses binds it by under 0.01 eV. No negative state was found to be stable in the gap (though the crossing (+1/−1) lies only 0.47 eV inside the conduction band).", "Counting from the valence-band top, the study from r²SCAN+rVV10's energies, in the same gap, has (+1/0) shallow, under 0.01 eV from the conduction-band bottom by a hydrogen-like model.", "The defect's own relaxation in HSE06 gained 0.00 eV at +1, 0.00 eV at 0, 0.00 eV at −1, 0.01 eV at −2 and 0.32 eV at −3.", "Where Hf has a partly filled d or f shell, its levels are less sure, since its starting structures and spins come from semilocal functionals, and a hybrid too can misplace such a shell.", "A shallow level's depth isn't the hybrid's own, since the model takes the mass and permittivity that the study in r²SCAN used."], "on DD-RSH-CAM": ["Our DFT code then relaxed the perfect cell and five of the defect's structures in DD-RSH-CAM, on the same lattice but without dispersion forces. The perfect cell's atoms hardly moved. The valence-band top is the perfect cell's highest level, moved by DD-RSH-CAM's step from its k-point to the true top, and the gap of 1.5 eV is DD-RSH-CAM's by our DFT code. DD-RSH-CAM's share of exact exchange falls from 100% at short range to 10% at long range, which is the inverse of the crystal's electronic permittivity, and is half way between at 0.4 Å.", "At each structure's end our DFT code searched for a lower electronic state, with the net spin free. The atoms were held in that search, so it can miss a state that is lower only once they have moved. For the states that count it found none more than 0.03 eV lower.", "With r²SCAN+rVV10, VASP also relaxed the states that are stable or nearly so in a larger supercell, of 128 atoms whose images lie 16.6 Å apart, and corrected them likewise. That changed their energies by +0.02 eV at +1 and +0.03 eV at 0. In that cell they and the perfect crystal were last relaxed with four k-points in place of one, which by itself changed their energies by up to 0.01 eV. DD-RSH-CAM wasn't run in that cell, and its energies at those charges are given the same changes. Any other charge takes the change of the nearest one that was repeated.", "As the Fermi level rises through the gap, the defect's charge goes from +1 to 0. (+1/0) is shallow: no deeper state of its electron was found, and a hydrogen-like model with a calculated band mass of 0.097 free-electron masses binds it by under 0.01 eV. No negative state was found to be stable in the gap (though the crossing (+1/−1) lies only 0.48 eV inside the conduction band).", "Counting from the valence-band top, the study from r²SCAN+rVV10's energies, in HSE06's gap of 1.4 eV, has (+1/0) shallow, under 0.01 eV from the conduction-band bottom by a hydrogen-like model.", "The defect's own relaxation in DD-RSH-CAM gained 0.00 eV at +1, 0.00 eV at 0, 0.00 eV at −1, 0.00 eV at −2 and 0.13 eV at −3.", "Where Hf has a partly filled d or f shell, its levels are less sure, since its starting structures and spins come from semilocal functionals, and a hybrid too can misplace such a shell.", "A shallow level's depth isn't the hybrid's own, since the model takes the mass and permittivity that the study in r²SCAN used."]}, "run_times": ["HSE06 single point, with a search for lower states, in our DFT code (54 atoms): 141 s on 8 vCPUs (AMD EPYC).", "HSE06 relaxation, with a search for lower states, in our DFT code (54 atoms): 51 s on 8 vCPUs (AMD EPYC).", "HSE06 band edges of the host in our DFT code (2 atoms): 5 s on 16 vCPUs (AMD EPYC).", "HSE06 relaxation, with a search for lower states, in our DFT code, 6 runs (54 atoms): 12 to 32 s each on one H200.", "DD-RSH-CAM single point, with a search for lower states, in our DFT code (54 atoms): 185 s on 8 vCPUs (AMD EPYC).", "DD-RSH-CAM relaxation, with a search for lower states, in our DFT code (54 atoms): 76 s on 8 vCPUs (AMD EPYC).", "DD-RSH-CAM band edges of the host in our DFT code (2 atoms): 6 s on 16 vCPUs (AMD EPYC).", "DD-RSH-CAM relaxation, with a search for lower states, in our DFT code, 6 runs (54 atoms): 16 to 47 s each on one H200.", "HSE06 single point of a reference in our DFT code, 2 runs (1 to 2 atoms): 15 to 21 s each on 8 vCPUs (AMD EPYC).", "r²SCAN+rVV10 single point, with a search for lower states, in our DFT code, 2 runs (54 atoms): 24 to 41 s each on 8 vCPUs (AMD EPYC).", "r²SCAN+rVV10 single point of a reference in our DFT code, 2 runs (1 to 2 atoms): 3 to 5 s each on 8 vCPUs (AMD EPYC)."]}